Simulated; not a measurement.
{"formula": "RbNb(AsO4)2", "space_group": "C2/m", "property": "refractive index and optical absorption", "method": {"name": "r²SCAN by independent particles, moved to HSE06's gap, without excitons, local fields, phonons or spin–orbit coupling", "program": "dft", "known_error": "In our tests on 54 crystals with direct gaps over 1.2 eV, it missed the refractive index measured below the gap by 3% on average, while Abbe numbers were about a quarter too high, and absorption near the edge was often only half the measured."}, "notes": ["The onsets share the error of HSE06's gap. In our tests on 35 oxides of early transition metals to which it gave over 4 eV, HSE06's gap was always wider than the measured one, mostly an edge of absorption, by 1.0 eV on average.", "Coordinates of k are in the reciprocal axes of the conventional cell.", "The remaining notes are on the crystal's structure and ground state.", "In a wide-gap oxide of Ti, V, Nb, Ta, Mo or W, the gap in r²SCAN is typically 0 to 15% below the measured edge of absorption, by our tests."], "values": {"refractive_index_at_long_wavelengths": 1.77, "electronic_permittivity": 3.14, "refractive_index_at_589_nm": 1.81, "refractive_index_at_589_nm_by_polarisation": {"along b": 1.79, "at 22° from a": 1.81, "at 27° from c": 1.83}, "birefringence_at_long_wavelengths": 0.033, "birefringence_at_589_nm": 0.035, "abbe_number": 28, "onset_of_direct_absorption_at_1_per_μm_eV": 4.34, "onset_above_band_gap_eV": 0.21, "onset_of_direct_absorption_at_10_per_μm_eV": 4.96, "direct_absorption_at_589_nm_per_μm": 0, "efficiency_of_an_ideal_solar_cell_0.5_μm_thick_by_direct_absorption_percent": 0.0}, "structure": {"cell": {"a": 8.728, "b": 5.478, "c": 8.469, "beta": 94.24}, "sites": [["Rb", "2a", 0, 0, 0], ["Nb", "2c", 0, 0, 0.5], ["As", "4i", 0.3652, 0, 0.7042], ["O", "4i", 0.2198, 0, 0.5576], ["O", "4i", 0.3139, 0, 0.8847], ["O", "8j", 0.0252, 0.2525, 0.3362]], "relaxed_in": "r²SCAN", "starting_structure": "a calculated one, made by putting other elements into a structure from the Materials Project or the Crystallography Open Database and relaxing it with the learned potential PET-OMat"}, "ground_state": {"method": "r²SCAN", "program": "dft", "energy_above_hull_meV_per_atom": 0, "magnetic_order": "none"}, "notes_on_the_results": {"notes": ["Every transition is moved up by 1.12 eV, which makes the least direct gap 4.14 eV, as in HSE06. The band gap in HSE06 is 4.12 eV, and without phonons nothing is absorbed between the two.", "The transition across r²SCAN's least direct gap, at the zone-boundary point k = (1, 0, 0), is forbidden or nearly so: its Kane energy 2|p|²/m is under 0.01 eV. The first transition at that point whose mean Kane energy is 1 eV or more lies 1.43 eV higher.", "Some polarisation reaches 1 per μm at 4.21 eV, and at 4.78 eV all of them do, a spread of 0.57 eV. The first polarisation lies at 43° from a and the last at 42° from c, 86° apart.", "Up to 11 eV, the mean ε₂, smoothed by 0.1 eV, has peaks of 3.9 at 5.9 eV, 3.0 at 6.9 eV and 2.8 at 8.8 eV."]}, "run_times": {"this_property": ["HSE06 single point with band energies (12 atoms, 30 k-points, bands at 4 k-points): 8 s on 16 vCPUs (AMD EPYC).", "r²SCAN single point with independent-particle optics (12 atoms, 96 k-points, 48-point k-mesh for the optics, 97 bands, k·p interpolation between the k-points): 53 s on 4 vCPUs (Intel Xeon).", "r²SCAN single point with independent-particle optics (12 atoms, 96 k-points, 1 k-point for the optics, 26 empty bands): 21 s on 4 vCPUs (Intel Xeon).", "Together these used 7.1 vCPU-minutes."]}}